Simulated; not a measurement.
{"formula": "AgZnGaS3", "space_group": "Cm", "property": "point defect", "of": {"defect": "Mg on Ga's site"}, "method": {"name": "HSE06 supercell at one k-point, with the atoms held where r²SCAN left them after a search in PBEsol, and corrected for its size", "program": "VASP 6.6.1, with our DFT code for the band gap and the permittivities, and pydefect 0.10.1 for the correction"}, "notes": ["Charges from +1 to −1 were calculated, in a supercell of 48 atoms whose images lie 9.5 Å apart. There, at one mean-value k-point, away from Γ, VASP relaxed eight defect structures with PBEsol, and then, with r²SCAN, the best at each charge that the defect held. A relaxation stops, often at its first step in the second functional, once it is predicted to gain under 4 meV more in the first or 8 meV in the second, and that gain is counted. One that runs out of steps may have up to 50 meV left. The size correction (after Kumagai and Oba) uses a static permittivity of 8.6 to 9.4 by axis.", "Only the nearest neighbours are listed, so longer bonds may be left out.", "The remaining notes are on the crystal's structure and ground state.", "r²SCAN puts Cu's and Ag's filled d levels too high, so such a compound's gap is typically 0.6 to 1.1 eV too narrow, and can close."], "caution": "Some of these results are doubtful; see the notes after them.", "structure": {"cell": {"a": 12.933, "b": 3.798, "c": 5.666, "beta": 115.86}, "sites": [["Ag", "2a", 0, 0, 0], ["Zn", "2a", 0.3326, 0, 0.3155], ["Ga", "2a", 0.6638, 0, 0.6643], ["S", "2a", 0.1777, 0, 0.4378], ["S", "2a", 0.4986, 0, 0.6981], ["S", "2a", 0.8182, 0, 0.0662]], "relaxed_in": "r²SCAN", "starting_structure": "a calculated one, made by putting other elements into a structure from the Materials Project or the Crystallography Open Database and relaxing it with the learned potential PET-OMat"}, "values": {"host_band_gap_eV": 1.93, "stable_charges": [0, -1], "transition_levels": [{"charges": "0/-1", "above_valence_band_eV": null, "below_conduction_band_eV": null}]}, "ground_state": {"method": "r²SCAN", "program": "our DFT code", "energy_above_hull_meV_per_atom": 22, "magnetic_order": "none"}, "notes_on_the_results": {"notes": ["VASP then ran HSE06 on two of the defect's structures and on the perfect cell, with the atoms held. Those are the states that were stable in r²SCAN or might become so, and the hybrid hasn't tested any other charge. The valence-band top is the perfect cell's highest level, moved by r²SCAN's step from its k-point to the true top, and the gap of 1.9 eV is HSE06's by our DFT code.", "A carrier that is widely spread in r²SCAN isn't shown to be localised in the hybrid. In so small a cell its exchange with itself and the size correction then make its level too deep, so that isn't settled. In our tests such acceptors came out 0.15 to 0.35 eV deeper than measured.", "As the Fermi level rises through the gap, the defect's charge goes from 0 to −1. (0/−1) isn't settled, and came out 0.24 eV above the valence-band top and 1.69 eV below the conduction-band bottom. No positive state was found to be stable in the gap.", "Counting from the valence-band top, the study from r²SCAN's energies, in the same gap, has (0/−1) not settled.", "At a charge of −1, it has 4 S at 2.34 to 2.44 Å, where Ga had 4 S at 2.23 to 2.34 Å. At a charge of 0, with one unpaired electron and 56% of the atoms' spin on three S, it has 4 S at 2.37 to 2.44 Å, where Ga had 4 S at 2.23 to 2.34 Å."], "on_the_method": {"known_error": "Only two deep acceptors' levels were checked, which were 0.06 and 0.13 eV deeper than measured."}}, "run_times": {"this_property": ["Our DFT code, r²SCAN single point (6 atoms, 64 k-points): 4 s on 4 vCPUs (AMD EPYC 9R45).", "Our DFT code, HSE06 single point with band energies (6 atoms, 135 k-points, bands at 1 k-point): 69 s on 16 vCPUs (Intel Xeon).", "Our DFT code, r²SCAN single point with band energies (6 atoms, 135 k-points, bands at 4 k-points): 13 s on 4 vCPUs (Intel Xeon).", "Our DFT code, r²SCAN DFPT Γ-point phonons, permittivity and Born charges with their ground state (6 atoms, 200 k-points, 1,372-point k-mesh for the density and further k-points of its own for the field's response): 49 s on 16 vCPUs (AMD EPYC).", "pydefect, finite-size charge corrections, 15 runs: 2 s each on 4 vCPUs, summing to 30 s.", "Its runs, timed or not, include those on the perfect crystal, and the semilocal search for the defect's structures."]}}